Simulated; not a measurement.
{"material": "amorphous SiO₂/largely crystalline HfO₂ with an oxide layer of 50% Ce and 50% Sn", "family": "dipole layers between amorphous silica and largely crystalline hafnia", "design": {"dopant": "Sn", "codopant": "Ce", "share": 50}, "added_cations_1e14_per_cm2": {"Ce": 3.63, "Sn": 3.63}, "method": "Learned potentials made this structure. NEP89 quenched the two films, and PET-MAD relaxed them, and then, with every mass set to 25 u, melted the middle of the stack at 5000 K, held it at 3200 K for 4.5 ps, cooled it to 1400 K in 9 ps and then to 100 K, and relaxed it. r²SCAN at 500 eV (PAW, Γ point, dipole correction) then relaxed it for up to 12 steps, towards 0.12 eV/Å. Atoms tagged 0 stayed where the potentials put them, and those tagged 2 moved as one body. The undoped stacks' and crystalline oxides' values were calculated beforehand in the DFT code, with the same PAW files. A threshold shift is the vacuum step of a blank, which is the same stack with a layer of HfO₂, less this stack's.", "check_against_measurements": "This method missed its check: for six elements, differences between mean shifts were 0.32 V off, where 0.25 was allowed and predicting no change gives 0.44. That supports a large change's direction, and not its size. The other quantities are unchecked. No measured shift was compared for Ce. No measured shift was compared for Sn.", "limits": "There is no silicon channel, gate metal or fixed charge, and the layer was put at the interface by hand. The potentials have no explicit long-range electrostatics. PET-MAD's energies favour large dipoles more than r²SCAN's do, so it probably exaggerates differences between layers. The slab's free faces can set its gap. The melt's height is fixed by an assumed volume for each oxide, which the added thickness mostly repeats.", "note": "This is one small glass. Its step scatters from glass to glass by 0.6 to 1.2 V, depending on the layer, so only the mean of many is a prediction. A state's shares are as the DFT code divides it among the atoms, and another division would give other shares.", "zero_of_the_shifts": "The blank only adds HfO₂ to HfO₂, which should shift nothing, yet its vacuum step lies 0.26 ± 0.05 V from that of the stack with no layer, for an unknown cause. So the zero of these shifts is unsure by about that much, and those from the blank were mostly more negative than the measured ones.", "threshold_shift_of_all_cells_V": {"mean": -0.331, "standard_error": 0.055, "cells": 119, "mean_from_the_stack_with_no_layer": -0.073}, "r2SCAN": {"vacuum_step_hafnia_less_silica_eV": -0.077, "slab_gap_eV": 1.343, "highest_filled_state_shares": {"Si": 0.0, "O": 0.95, "Hf": 0.05, "Ce": 0.0, "Sn": 0.0}, "lowest_empty_state_shares": {"Si": 0.0, "O": 0.03, "Hf": 0.0, "Ce": 0.97, "Sn": 0.0}, "threshold_shift_V": -1.328, "largest_force_left_eV_per_angstrom": 0.144, "dopants": {"Ce": {"effective_coordination_number": 3.44, "oxygen_bond_angstrom": 2.106, "share_of_its_oxygens_on_Si": 0.38, "share_of_its_oxygens_on_Hf": 0.15}, "Sn": {"effective_coordination_number": 4.78, "oxygen_bond_angstrom": 2.017, "share_of_its_oxygens_on_Si": 0.31, "share_of_its_oxygens_on_Hf": 0.38}}, "Si_O_Si_bridges": 44, "oxygens_on_one_Si": 9, "O_O_bonds": 0}, "structure_from_the_learned_potentials": {"cell_angstrom": [10.5, 10.5, 29.0], "elements": "Si O Si O O Si Si O Si O O O O Si O Si O O O O Si O Si O O Si Si Si O O O O Si O O Si O O O Si O O O Si O Si O O O O O O O Si Si O O O O O O O Si Si Si O Si O O Si O O O Hf O O O Hf Hf O Hf O O O O O O O O O O Hf O O O Hf O O O Hf O O O O O Hf O O O Hf O Hf O Hf Hf O Hf O O O O O Hf Hf O Hf Hf O O O Hf O Hf Hf O O Hf O O O Hf O Hf Hf O O Ce Sn O Sn O Ce O Ce O O Sn O Ce O O Sn O O O O O O", "tags": "000011000110111111111010000111101010110101001101010011001110000000001100122111212212122122211111112122112221221221221211122211112212211221222111111111111111111111111111", "positions_angstrom": [[4.75, 7.036, 8.468], [2.42, 5.132, 5.722], [0.911, 1.338, 5.987], [9.968, 1.146, 5.218], [8.356, 0.299, 11.763], [7.273, 5.502, 9.178], [4.015, 5.354, 6.099], [6.361, 6.863, 8.678], [9.177, 10.267, 5.651], [10.053, 7.997, 9.414], [5.493, 0.5, 11.8], [8.077, 5.046, 7.82], [1.591, 3.88, 12.236], [4.204, 0.727, 10.843], [8.87, 3.295, 10.596], [0.651, 8.422, 12.373], [3.082, 4.384, 10.177], [9.866, 7.453, 12.17], [4.544, 0.807, 9.266], [2.055, 8.912, 9.121], [1.788, 4.717, 9.232], [4.184, 5.686, 7.708], [2.906, 8.451, 10.39], [8.884, 2.545, 7.932], [4.571, 6.675, 5.311], [6.017, 2.934, 6.074], [1.333, 4.062, 6.315], [6.948, 0.902, 12.432], [1.893, 7.773, 11.462], [4.35, 6.646, 13.225], [3.499, 9.77, 11.113], [9.097, 10.41, 7.291], [10.364, 3.6, 11.388], [2.568, 8.235, 5.33], [3.346, 1.999, 11.312], [8.727, 3.839, 6.959], [0.305, 9.904, 11.816], [6.992, 1.556, 9.597], [7.56, 3.459, 5.87], [7.34, 2.905, 10.5], [10.188, 4.301, 6.322], [6.536, 4.192, 9.848], [1.618, 2.688, 5.481], [0.97, 7.788, 8.683], [1.61, 6.306, 8.895], [9.909, 0.658, 11.325], [4.386, 8.223, 7.407], [0.042, 2.012, 11.863], [6.209, 0.022, 7.326], [9.788, 0.603, 9.691], [0.701, 8.116, 7.149], [10.209, 9.089, 5.13], [0.476, 4.208, 10.002], [3.081, 3.591, 11.626], [6.171, 10.5, 5.696], [0.667, 1.459, 7.586], [8.098, 6.134, 10.436], [4.23, 4.1, 12.67], [4.088, 7.423, 9.922], [5.818, 1.536, 5.235], [7.659, 10.104, 5.121], [1.819, 3.884, 7.837], [4.148, 8.184, 5.785], [5.887, 1.155, 8.436], [1.2, 8.951, 5.844], [4.926, 4.071, 5.682], [9.696, 1.158, 8.177], [5.078, 9.391, 5.195], [6.956, 2.494, 12.062], [4.264, 5.186, 13.94], [1.77, 10.483, 5.856], [5.759, 2.565, 7.645], [3.997, 5.884, 18.188], [4.352, 2.465, 23.455], [0.351, 9.469, 21.867], [9.218, 5.907, 18.259], [2.538, 7.873, 16.358], [5.471, 9.389, 19.676], [7.017, 7.715, 22.352], [9.189, 2.606, 18.166], [4.354, 5.964, 23.454], [3.208, 0.716, 23.877], [6.687, 2.625, 18.31], [5.65, 7.714, 23.825], [1.492, 5.963, 18.273], [0.353, 5.967, 21.866], [5.602, 9.468, 21.868], [9.52, 7.738, 20.076], [0.398, 4.215, 23.822], [8.127, 2.465, 22.063], [8.13, 5.966, 22.062], [2.778, 4.269, 18.651], [6.781, 7.552, 20.126], [3.91, 9.502, 13.974], [3.935, 2.646, 18.205], [5.364, 5.966, 19.711], [1.79, 9.491, 18.345], [1.489, 0.778, 20.188], [8.458, 4.216, 23.874], [0.127, 5.971, 19.781], [5.599, 2.466, 21.868], [3.21, 7.716, 23.876], [1.442, 2.574, 18.216], [1.539, 7.684, 20.196], [0.348, 2.464, 21.864], [9.603, 2.464, 23.451], [3.207, 4.216, 23.879], [1.21, 8.139, 13.852], [5.649, 4.214, 23.824], [9.606, 9.464, 23.455], [6.701, 0.796, 20.2], [9.602, 5.964, 23.452], [0.401, 0.716, 23.824], [8.089, 4.234, 18.644], [1.766, 4.216, 22.351], [2.88, 9.466, 22.064], [2.714, 0.937, 18.294], [5.602, 5.965, 21.867], [6.398, 9.098, 10.34], [9.508, 0.601, 19.665], [9.492, 4.196, 20.102], [8.46, 0.717, 23.879], [4.354, 9.466, 23.453], [7.016, 0.716, 22.353], [5.352, 5.067, 15.129], [0.268, 9.446, 19.71], [8.18, 7.71, 18.539], [6.771, 4.361, 20.184], [2.877, 2.466, 22.066], [2.88, 5.964, 22.065], [5.293, 2.445, 19.734], [5.65, 0.717, 23.826], [1.766, 0.715, 22.35], [2.837, 7.61, 18.5], [4.223, 4.247, 20.112], [8.128, 9.466, 22.071], [1.768, 7.715, 22.35], [4.263, 0.568, 19.594], [8.459, 7.713, 23.878], [0.4, 7.717, 23.823], [7.016, 4.215, 22.35], [8.097, 7.744, 16.388], [7.891, 0.945, 18.407], [0.095, 2.421, 19.72], [4.521, 8.837, 17.858], [9.753, 8.97, 17.92], [0.29, 8.279, 16.034], [6.687, 6.377, 15.788], [7.094, 9.473, 18.474], [8.38, 6.113, 12.568], [9.53, 9.406, 14.79], [1.154, 5.74, 13.785], [2.83, 4.96, 14.683], [8.182, 8.54, 10.284], [7.666, 0.612, 16.487], [6.718, 5.911, 17.85], [7.66, 9.551, 15.383], [9.806, 4.681, 12.527], [5.237, 8.575, 12.774], [6.811, 0.061, 13.796], [0.109, 6.209, 15.398], [3.964, 9.22, 15.938], [7.92, 5.65, 14.403], [1.509, 4.222, 20.233], [5.896, 8.31, 15.237], [7.203, 7.719, 12.456], [3.191, 0.443, 16.456], [4.247, 7.704, 20.034]]}, "structure_after_r2SCAN": {"cell_angstrom": [10.5, 10.5, 29.0], "elements": "Si O Si O O Si Si O Si O O O O Si O Si O O O O Si O Si O O Si Si Si O O O O Si O O Si O O O Si O O O Si O Si O O O O O O O Si Si O O O O O O O Si Si Si O Si O O Si O O O Hf O O O Hf Hf O Hf O O O O O O O O O O Hf O O O Hf O O O Hf O O O O O Hf O O O Hf O Hf O Hf Hf O Hf O O O O O Hf Hf O Hf Hf O O O Hf O Hf Hf O O Hf O O O Hf O Hf Hf O O Ce Sn O Sn O Ce O Ce O O Sn O Ce O O Sn O O O O O O", "tags": "000011000110111111111010000111101010110101001101010011001110000000001100122111212212122122211111112122112221221221221211122211112212211221222111111111111111111111111111", "positions_angstrom": [[4.75, 7.036, 8.468], [2.42, 5.132, 5.722], [0.911, 1.338, 5.987], [9.968, 1.146, 5.218], [8.331, 0.354, 11.72], [7.28, 5.516, 9.161], [4.015, 5.354, 6.099], [6.361, 6.863, 8.678], [9.177, 10.267, 5.651], [10.074, 7.997, 9.437], [5.523, 0.553, 11.72], [8.077, 5.046, 7.82], [1.52, 3.904, 12.258], [4.191, 0.803, 10.821], [8.895, 3.234, 10.545], [0.732, 8.38, 12.355], [3.043, 4.399, 10.19], [10.107, 7.221, 12.28], [4.506, 0.91, 9.24], [2.071, 8.923, 9.072], [1.765, 4.724, 9.231], [4.184, 5.686, 7.708], [2.938, 8.503, 10.342], [8.884, 2.545, 7.932], [4.571, 6.675, 5.311], [6.017, 2.934, 6.074], [1.333, 4.062, 6.315], [6.951, 0.986, 12.394], [1.96, 7.815, 11.41], [4.663, 6.723, 12.963], [3.523, 9.83, 11.051], [9.097, 10.41, 7.291], [10.365, 3.594, 11.397], [2.568, 8.235, 5.33], [3.324, 2.041, 11.349], [8.727, 3.839, 6.959], [0.227, 9.821, 11.785], [6.998, 1.577, 9.578], [7.56, 3.459, 5.87], [7.354, 2.926, 10.472], [10.188, 4.301, 6.322], [6.549, 4.228, 9.859], [1.618, 2.688, 5.481], [0.97, 7.788, 8.683], [1.612, 6.307, 8.866], [9.901, 0.631, 11.314], [4.386, 8.223, 7.407], [0.065, 1.98, 11.825], [6.209, 0.022, 7.326], [9.774, 0.556, 9.672], [0.701, 8.116, 7.149], [10.209, 9.089, 5.13], [0.451, 4.236, 10.003], [3.019, 3.637, 11.654], [6.171, 10.5, 5.696], [0.667, 1.459, 7.586], [8.158, 6.186, 10.343], [4.179, 4.169, 12.656], [4.111, 7.454, 9.906], [5.818, 1.536, 5.235], [7.659, 10.104, 5.121], [1.819, 3.884, 7.837], [4.148, 8.184, 5.785], [5.887, 1.155, 8.436], [1.2, 8.951, 5.844], [4.926, 4.071, 5.682], [9.696, 1.158, 8.177], [5.078, 9.391, 5.195], [6.941, 2.571, 12.039], [4.298, 5.372, 13.798], [1.77, 10.483, 5.856], [5.759, 2.565, 7.645], [4.167, 6.077, 18.015], [4.528, 2.653, 23.27], [0.528, 9.656, 21.682], [9.353, 6.1, 18.126], [2.713, 8.047, 16.225], [5.643, 9.585, 19.511], [7.194, 7.903, 22.167], [9.372, 2.791, 17.987], [4.531, 6.152, 23.269], [3.385, 0.904, 23.692], [6.864, 2.789, 18.134], [5.827, 7.901, 23.639], [1.66, 6.141, 18.118], [0.53, 6.155, 21.681], [5.778, 9.655, 21.683], [9.693, 7.948, 19.884], [0.575, 4.403, 23.636], [8.304, 2.653, 21.878], [8.306, 6.153, 21.876], [2.959, 4.446, 18.475], [6.953, 7.736, 19.935], [3.95, 9.608, 13.824], [4.113, 2.819, 18.022], [5.529, 6.147, 19.547], [1.905, 9.672, 18.125], [1.673, 0.967, 19.984], [8.634, 4.403, 23.689], [0.29, 6.158, 19.606], [5.776, 2.654, 21.683], [3.386, 7.904, 23.691], [1.615, 2.753, 18.014], [1.707, 7.887, 20.008], [0.525, 2.652, 21.679], [9.78, 2.652, 23.266], [3.384, 4.404, 23.694], [1.334, 8.177, 13.824], [5.826, 4.402, 23.639], [9.783, 9.652, 23.27], [6.871, 0.977, 20.012], [9.779, 6.152, 23.267], [0.578, 0.904, 23.638], [8.261, 4.402, 18.484], [1.943, 4.403, 22.166], [3.056, 9.654, 21.879], [2.886, 1.126, 18.126], [5.779, 6.152, 21.682], [6.366, 9.29, 9.977], [9.68, 0.8, 19.51], [9.662, 4.373, 19.928], [8.637, 0.905, 23.694], [4.53, 9.653, 23.268], [7.193, 0.903, 22.168], [5.369, 5.242, 15.012], [0.426, 9.644, 19.538], [8.339, 7.902, 18.373], [6.936, 4.533, 20.006], [3.054, 2.654, 21.881], [3.057, 6.152, 21.879], [5.472, 2.628, 19.557], [5.826, 0.905, 23.641], [1.943, 0.902, 22.164], [3.005, 7.784, 18.348], [4.39, 4.427, 19.926], [8.305, 9.654, 21.886], [1.945, 7.903, 22.165], [4.431, 0.754, 19.419], [8.636, 7.9, 23.693], [0.577, 7.904, 23.638], [7.192, 4.403, 22.165], [8.148, 7.912, 16.241], [8.077, 1.127, 18.242], [0.278, 2.618, 19.538], [4.673, 9.06, 17.696], [9.864, 9.222, 17.732], [0.536, 8.682, 15.911], [6.724, 6.54, 15.672], [7.243, 9.667, 18.283], [8.387, 6.207, 12.385], [9.63, 9.593, 14.613], [0.85, 5.719, 13.97], [2.821, 5.384, 14.471], [8.118, 8.685, 10.047], [7.864, 0.816, 16.304], [6.849, 6.055, 17.683], [7.785, 9.697, 15.294], [9.671, 4.62, 12.506], [5.334, 8.702, 12.676], [6.807, 0.157, 13.756], [0.142, 6.531, 15.576], [4.102, 9.414, 15.794], [7.978, 5.889, 14.253], [1.676, 4.39, 20.042], [5.954, 8.445, 15.094], [7.387, 7.95, 12.19], [3.28, 0.628, 16.249], [4.418, 7.892, 19.859]]}, "run_times": ["melt and quench of 2 cells with the learned potential PET-MAD, 64 runs (168 atoms): 2,200 to 5,643 s each on 4 vCPUs (AMD EPYC, Intel Xeon).", "r²SCAN relaxation, 127 runs (168 atoms): 482 to 7,716 s each on 16 vCPUs (AMD EPYC, Intel Xeon).", "HSE06 single point, 4 runs (168 atoms): 494 to 1,278 s each on 16 vCPUs (AMD EPYC, Intel Xeon)."]}